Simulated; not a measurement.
{"formula": "SrAl2(P2O7)2", "space_group": "P-1", "property": "Seebeck coefficient against doping and temperature", "of": {"carriers": "holes"}, "method": {"name": "Boltzmann equation at a constant relaxation time, on HSE06's bands with spin–orbit coupling, as our own script fitted them to its levels and r²SCAN's", "program": "The DFT code and BoltzTraP2 26.3.1", "known_error": "In our only tests with gaps over 1 eV in r²SCAN, on three oxides and TiCoSb, whose gaps reach 2.2 eV, it fell short of all 14 measured coefficients, typically by a third."}, "notes": ["BoltzTraP2 interpolated the bands from 175 k-points that symmetry leaves distinct, and misses further points near the edges by about 1 meV.", "Each mass is that of one parabolic band with as many holes and the same conductivity or Seebeck coefficient.", "The values without an axis are for grains of all orientations side by side. In so low a symmetry the axes are the conductivity's principal ones, which are found anew at each doping and temperature.", "While one sign of carrier conducts, the coefficient depends on how the relaxation time changes with energy, and not on its length. The second set of values has scattering in proportion to the density of states, which in doped crystals missed measurements by more, nearly always falling short, and sometimes had the wrong sign.", "Doping only moves the Fermi level in the static crystal's bands, which is crude at 10²¹ per cm³. Phonon drag and polarons are left out, and whether the crystal can be so doped or so heated isn't calculated.", "The remaining notes are on the crystal's structure and ground state.", "The gap in r²SCAN is typically 20 to 30% too narrow, by our tests."], "caution": "Some of these results are doubtful; see the notes after them.", "values": {"net_doping_per_cm3": [1e+18, 1e+19, 1e+20, 1e+21], "seebeck_coefficient_microvolt_per_K": {"300 K": [734, 535, 337, 145], "600 K": [797, 599, 400, 204], "900 K": [824, 625, 427, 227]}, "seebeck_coefficient_with_scattering_by_density_of_states_microvolt_per_K": {"300 K": [712, 514, 318, 134], "600 K": [777, 578, 380, 183], "900 K": [806, 608, 409, 210]}, "seebeck_coefficient_by_axis_microvolt_per_K": {"best conducting": {"300 K": [740, 542, 344, 147], "600 K": [790, 592, 393, 194], "900 K": [813, 615, 416, 215]}, "second": {"300 K": [703, 504, 306, 120], "600 K": [788, 590, 392, 203], "900 K": [831, 633, 436, 251]}, "third": {"300 K": [745, 547, 351, 181], "600 K": [853, 654, 457, 262], "900 K": [866, 667, 468, 256]}}, "conductivity_over_relaxation_time_1e18_per_ohm_m_s": {"300 K": [0.0043, 0.043, 0.42, 3.8], "600 K": [0.0034, 0.033, 0.33, 3.1], "900 K": [0.0027, 0.027, 0.27, 2.6]}, "conductivity_over_relaxation_time_by_axis_1e18_per_ohm_m_s": {"best conducting": {"300 K": [0.0093, 0.093, 0.92, 8.6], "600 K": [0.0073, 0.073, 0.72, 6.8], "900 K": [0.0057, 0.057, 0.56, 5.3]}, "second": {"300 K": [0.0025, 0.025, 0.24, 1.8], "600 K": [0.0016, 0.016, 0.16, 1.5], "900 K": [0.0013, 0.013, 0.13, 1.3]}, "third": {"300 K": [0.001, 0.01, 0.1, 0.9], "600 K": [0.0011, 0.011, 0.11, 1.2], "900 K": [0.0012, 0.012, 0.12, 1.2]}}, "fermi_level_below_the_valence_band_top_eV": {"300 K": [-0.17, -0.11, -0.05, 0.03], "600 K": [-0.38, -0.26, -0.14, -0.01], "900 K": [-0.61, -0.43, -0.25, -0.07]}, "conductivity_mass_in_electron_masses": {"300 K": [6.6, 6.6, 6.7, 7.5], "600 K": [8.4, 8.4, 8.5, 9.0], "900 K": [10, 10, 10, 11]}, "seebeck_mass_in_electron_masses": {"300 K": [6.4, 6.4, 6.4, 5.8], "600 K": [5.2, 5.2, 5.2, 5.0], "900 K": [4.3, 4.3, 4.3, 4.0]}, "highest_power_factor_over_relaxation_time_1e10_W_per_m_K2_s": {"300 K": 8.3, "600 K": 13, "900 K": 13}, "doping_at_that_power_factor_per_cm3": {"300 K": 7e+20, "600 K": 1e+21, "900 K": 1e+21}, "seebeck_coefficient_at_that_power_factor_microvolt_per_K": {"300 K": 176, "600 K": 204, "900 K": 227}, "gap_of_these_bands_eV": 7.27}, "structure": {"cell": {"a": 4.694, "b": 6.964, "c": 7.624, "alpha": 89.66, "beta": 87.01, "gamma": 74.29}, "sites": [["Sr", "1a", 0, 0, 0], ["Al", "1b", 0, 0, 0.5], ["Al", "1e", 0.5, 0.5, 0], ["P", "2i", 0.0257, 0.3796, 0.2474], ["P", "2i", 0.3875, 0.2333, 0.6946], ["O", "2i", 0.0937, 0.1845, 0.3436], ["O", "2i", 0.1407, 0.6434, 0.916], ["O", "2i", 0.1803, 0.0976, 0.6953], ["O", "2i", 0.1987, 0.451, 0.6364], ["O", "2i", 0.3023, 0.442, 0.2011], ["O", "2i", 0.358, 0.8205, 0.4378], ["O", "2i", 0.4762, 0.2502, 0.8851]], "relaxed_in": "r²SCAN", "starting_structure": "a guess, made by putting other elements into another crystal's structure, and relaxing or resizing it with learned potentials"}, "ground_state": {"method": "r²SCAN", "program": "dft", "energy_above_hull_meV_per_atom": 0, "magnetic_order": "none"}, "notes_on_the_results": {"notes": ["The holes are so heavy that they may hop rather than move in bands, which the calculation assumes.", "The bands are r²SCAN's, corrected by a fit to HSE06's own levels at 40 k-points. Near the edges the fit misses a point that is left out of it by about 2 meV, on average.", "The bands have a gap of 7.27 eV, against a gap of 6.12 eV in r²SCAN with spin–orbit coupling.", "Within 0.3 eV of their top, the valence bands have maxima at the zone-boundary point k = (0, 0.5, −0.5) (one valley), at the zone-boundary point k = (0, 0, 0.5) (one valley, 0.09 eV lower) and at the zone-boundary point k = (0, 0.5, 0) (one valley, 0.10 eV lower). Here k is in the reciprocal axes of the conventional cell. Valleys with a barrier of under 15 meV between them count as one.", "The highest power factor is sought among the dopings of 10¹⁷ to 10²¹ per cm³ that give the coefficient the carriers' own sign, and leave the Fermi level within 0.5 eV of the gap. At 600 and 900 K it is still rising at one of those limits."]}, "run_times": {"this_property": ["r²SCAN+SOC single point with band energies, 4 runs (21 atoms, 40 k-points): from 15 s (bands at 7 k-points) to 40 s (bands at 117 k-points) on 16 vCPUs (AMD EPYC), summing to 1.8 min.", "Gaussian-process model of a hybrid's correction to the bands, 3 runs: 1 to 2 s each on 4 vCPUs (AMD EPYC), summing to 5 s.", "HSE06+SOC single point with band energies, 2 runs (21 atoms, 18 k-points, light settings): 78 s (bands at 12 k-points) and 1.9 min (bands at 18 k-points) on 16 vCPUs (AMD EPYC).", "BoltzTraP2, band interpolation and Boltzmann transport (21 atoms, 9 bands, 175 irreducible k-points): 6 s on 4 vCPUs (AMD EPYC).", "BoltzTraP2, band interpolation and search for valleys (21 atoms, 9 bands, 175 irreducible k-points): 3 s on 4 vCPUs (AMD EPYC).", "Together these used 80 vCPU-minutes."]}}